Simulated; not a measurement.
{"formula": "Gd2Ge2O7", "space_group": "P-1", "property": "effective masses", "method": {"name": "r²SCAN without spin–orbit coupling or phonons, as the bare bands' conductivity masses, averaged over each edge's carriers at 300 K", "program": "The DFT code and BoltzTraP2 26.3.1", "known_error": "We have no test on magnets or on bands as narrow as its holes', whose masses depend strongly on the functional, and whose real carriers often hop as small polarons."}, "notes": ["A carrier's mass is the harmonic mean over directions.", "The distance to the next band is the least at one k-point, among the states within 0.1 eV of the edge.", "A density-of-states mass is that of one band with both spins which would hold as many carriers.", "Spin–orbit coupling on its heavy atoms can change the masses markedly.", "The moments are held in their order, which a real crystal may have lost at 300 K. Another order, even of nearly the same energy, can halve or double a heavy mass.", "Values are capped at 50 mₑ. A heavier mass is only rough, and the interpolation's noise can make it far too light.", "Coordinates of k are in the reciprocal axes of the conventional cell.", "The remaining notes are on the crystal's structure and ground state.", "The gap in r²SCAN is typically 20 to 30% too narrow, by our tests.", "r²SCAN can choose the wrong magnetic order, or give one to a crystal that really has none."], "caution": "The crystal's structure or ground state is in some doubt; see the notes after the results.", "values": {"electron_mass_mₑ": 0.54, "electron_masses_by_direction_mₑ": {"at 17° from [1−10]": 0.51, "at 12° from [011]": 0.55, "at 26° from [11−1]": 0.56}, "electron_density_of_states_mass_mₑ": 0.41, "effective_density_of_conduction_states_at_300_K_per_cm3": 6.6e+18, "conduction_bottom_at": "Γ", "distance_to_the_next_conduction_band_of_its_spin_eV": 0.26, "distance_to_the_conduction_bottom_of_the_other_spin_eV": 0.02, "hole_mass_mₑ": 11, "hole_masses_by_direction_mₑ": {"at 18° from the normal to the ac plane": 6.0, "at 16° from a": 9.8, "normal to the ab plane": "over 50"}, "hole_density_of_states_mass_mₑ": 5.1, "effective_density_of_valence_states_at_300_K_per_cm3": 2.9e+20, "valence_top_at": "zone-boundary point k = (0, 0.5, −0.5)", "distance_to_the_next_valence_band_of_its_spin_eV": 0.05, "distance_to_the_valence_top_of_the_other_spin_eV": 0.04}, "structure": {"cell": {"a": 6.842, "b": 6.842, "c": 12.448, "alpha": 96.01, "beta": 90.9, "gamma": 91.59}, "sites": [["Gd", "2i", 0.0438, 0.3341, 0.1146], ["Gd", "2i", 0.1157, 0.1093, 0.3614], ["Gd", "2i", 0.3141, 0.8349, 0.1131], ["Gd", "2i", 0.3872, 0.1801, 0.633], ["Ge", "2i", 0.1298, 0.6353, 0.3791], ["Ge", "2i", 0.1638, 0.1403, 0.8844], ["Ge", "2i", 0.3804, 0.7042, 0.5962], ["Ge", "2i", 0.4904, 0.6559, 0.827], ["O", "2i", 0.0001, 0.6664, 0.0808], ["O", "2i", 0.0057, 0.0242, 0.1865], ["O", "2i", 0.0534, 0.2094, 0.5687], ["O", "2i", 0.0563, 0.4176, 0.3045], ["O", "2i", 0.2202, 0.8898, 0.63], ["O", "2i", 0.2353, 0.0902, 0.0129], ["O", "2i", 0.277, 0.8011, 0.3131], ["O", "2i", 0.2961, 0.71, 0.9114], ["O", "2i", 0.2875, 0.5556, 0.4808], ["O", "2i", 0.3411, 0.4976, 0.1231], ["O", "2i", 0.3671, 0.2029, 0.8139], ["O", "2i", 0.4046, 0.5344, 0.6928], ["O", "2i", 0.3832, 0.1445, 0.2208], ["O", "2i", 0.4211, 0.1588, 0.4475]], "relaxed_in": "r²SCAN", "starting_structure": "a calculated one from the Open Quantum Materials Database"}, "ground_state": {"method": "r²SCAN", "program": "dft", "energy_above_hull_meV_per_atom": 11, "magnetic_order": "ferrimagnetic", "kind_of_order_is_decided_in_this_method": false}, "notes_on_the_results": {"notes": ["Holes, whose edge lies at the zone-boundary point k = (0, 0.5, −0.5): 5.96 mₑ at 18° from the normal to the ac plane, 9.77 at 16° from a and 320 normal to the ab plane, with a harmonic mean of 11.0. Their density-of-states mass, that of one band with both spins which would hold as many carriers as all their valleys do, is 5.12 mₑ. At the edge's own wavevector, the next band of its spin lies 0.21 eV lower. Among the states within 0.1 eV of the edge, that vertical distance falls to about 0.05 eV. The other spin's edge lies about 0.04 eV lower.", "The remaining notes are on the crystal's structure and ground state.", "The crystal lies 11 meV per atom above another structure of this formula, one from OQMD in space group P4_12_12.", "The magnetic order is undecided, since the lowest states are too close to rank with confidence. Its opposed Gd moments are equal, as in an antiferromagnet, and it counts as ferrimagnetic only because no symmetry relates their sites."]}, "run_times": {"this_property": ["r²SCAN single point with band energies, 8 runs (44 atoms, 72 k-points, spin-polarised): from 2.7 min (bands at 108 k-points) to 6.6 min (bands at 160 k-points) on 16 vCPUs (Intel Xeon), summing to 37 min.", "BoltzTraP2, band interpolation and Boltzmann transport (44 atoms, 30 bands, 366 irreducible k-points): 14 s on 4 vCPUs (AMD EPYC).", "Together these used 9.9 vCPU-hours."]}}